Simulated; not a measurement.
{"formula": "Nb2MoRh", "space_group": "P4/mmm", "property": "surface energy and work function", "of": {"face": "(1 0 1)", "terminations": ["Mo, with Nb at 0.73 Å beneath it as cut", "Nb, with Rh at 0.70 Å beneath it as cut"]}, "method": {"name": "r²SCAN on a slab", "program": "dft", "known_error": "In our r²SCAN tests, work functions were 0.2 eV too low on average and up to 0.7 (37 faces of 16 crystals), and five elements' mean surface energies within 21% of measurement; compounds' are untested."}, "notes": ["The surface stress is rough: in our test on one face of a metal, it went from 0.8 to 1.9 N/m with the mesh and the thickness.", "The cut breaks 17.6 Nb–Mo (2.75 Å), 17.6 Nb–Rh (2.79 Å), 13.2 Nb–Nb (3.22 Å), 4.4 Mo–Mo (3.22 Å), 4.4 Mo–Rh (3.15 Å) and 4.4 Rh–Rh (3.22 Å) bonds per nm², for the two new faces together.", "The slab's two sides differ, so its energy and stress are their means, and any pair of numbers is in the order of the terminations.", "The slab is bare and stoichiometric. A learned potential (PET-OMat) chose its cut and starting positions, from which r²SCAN relaxed it, with its middle held. A reconstruction may have been missed, and no other thickness was tried."], "structure": {"cell": {"a": 3.217, "c": 6.308}, "sites": [["Nb", "2g", 0, 0, 0.2444], ["Mo", "1c", 0.5, 0.5, 0], ["Rh", "1d", 0.5, 0.5, 0.5]], "relaxed_in": "r²SCAN", "starting_structure": "a calculated one from the Alexandria database", "slab": {"atoms": 20, "thickness_A": 14.3, "surface_cell": {"a": 3.22, "b": 7.08, "gamma": 90.0}}}, "values": {"mean_surface_energy_J_per_m2": 2.59, "work_function_eV": [3.73, 3.98], "mean_tensile_surface_stress_averaged_over_directions_N_per_m": 2.6, "outer_atoms_move_out_from_slab_middle_A": [{"Mo": -0.19}, {"Nb": -0.19}]}, "ground_state": {"method": "r²SCAN", "program": "dft", "energy_above_hull_meV_per_atom": 25, "magnetic_order": "none"}, "notes_on_the_results": {"notes": ["Another cut of this face gives 2.52 J/m²."]}, "run_times": {"this_property": ["The learned potential PET-OMat, first guess at the structure, which DFT may not use (4 atoms): 12 s on 4 vCPUs (AMD EPYC).", "The learned potential PET-OMat, screening and relaxations of candidate slabs, 3 runs (at most 112 atoms): from 27 s (1 face) to 2.0 min (14 faces) on 16 vCPUs, summing to 3.1 min.", "r²SCAN relaxation in a fixed cell (8 atoms, 144 k-points, cell with vacuum, 4 steps): 34 s on 4 vCPUs (Intel Xeon).", "r²SCAN relaxation in a fixed cell, 6 runs (cell with vacuum): from 17 s (16 atoms, 64 k-points, 5 steps) to 76 s (40 atoms, 36 k-points, 6 steps) on 16 vCPUs, summing to 4.9 min.", "r²SCAN single point, 7 runs: from 17 s (4 atoms, 3,179 k-points) to 48 s (8 atoms, 1,785 k-points) on 4 vCPUs (Intel Xeon), summing to 4.0 min.", "r²SCAN single point, 7 runs: from 10 s (8 atoms, 1,701 k-points) to 1.7 min (40 atoms, 72 k-points, cell with vacuum) on 16 vCPUs, summing to 5.8 min.", "Together these used 4.0 vCPU-hours.", "These runs were for 7 cuts of its faces together."]}}